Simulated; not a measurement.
{"formula": "LiScPd2", "space_group": "P4/mmm", "property": "electric field gradients and quadrupole couplings", "method": {"name": "r²SCAN", "program": "our DFT code", "known_error": "In our tests on 74 crystals, 83 quadrupole couplings of various elements lay typically 10% from the measured ones, and within 25% four times in five, though small ones can be far off."}, "notes": ["The gradients are for atoms at rest. Vzz is the tensor's principal value of largest size. A coupling is the size of eQVzz/h, for the isotope's tabulated quadrupole moment Q (Stone, IAEA, INDC(NDS)-0833, 2021).", "The gradient at Pd is what is left of large parts that cancel. In our repeats of gradients over 0.3 × 10²¹ V/m² that passed our other checks, our DFT code's and VASP's sizes differed by over a quarter at 3 of 36 sites of Pd and 12 of 55 of Pt."], "caution": "Some of these results are doubtful; see the notes after them.", "values": {"sites": {"Li": {"Vzz_1e21_V_per_m2": 0.12, "asymmetry": 0.0, "isotope": "7Li", "quadrupole_coupling_size_MHz": 0.111, "highest_NQR_line_MHz": 0.056}, "Sc": {"Vzz_1e21_V_per_m2": 2.25, "asymmetry": 0.0, "Vzz_axis": "along c (towards a neighbouring Li)", "isotope": "45Sc", "quadrupole_coupling_size_MHz": 11.9, "highest_NQR_line_MHz": 2.56}, "Pd": {"Vzz_1e21_V_per_m2": -6.01, "asymmetry": 0.0, "isotope": "105Pd", "quadrupole_coupling_size_MHz": 96.0, "highest_NQR_line_MHz": 28.8}}}, "structure": {"cell": {"a": 3.256, "c": 5.884}, "sites": [["Li", "1a", 0, 0, 0], ["Sc", "1b", 0, 0, 0.5], ["Pd", "2h", 0.5, 0.5, 0.2384]], "relaxed_in": "r²SCAN", "starting_structure": "a calculated one from the Alexandria database"}, "ground_state": {"method": "r²SCAN", "program": "our DFT code", "energy_above_hull_meV_per_atom": 0, "magnetic_order": "none"}, "notes_on_the_results": {"notes": ["At Li and Pd, a coarser mesh of k-points may change the gradient by up to a quarter, or by 0.04 × 10²¹ V/m² where it is small.", "The remaining notes are on the crystal's structure and ground state.", "Learned potentials relaxed some other structures of this formula and put them higher, and DFT didn't calculate them, so one may still be lower."]}, "run_times": {"this_property": ["Our DFT code, r²SCAN single point with electric field gradients (4 atoms, 16,128 k-points): 19 s on 16 vCPUs (Intel Xeon).", "Our DFT code, r²SCAN single point with electric field gradients (4 atoms, 6,300 k-points): 31 s on 4 vCPUs (Intel Xeon).", "Together these used 7.1 vCPU-minutes."]}}